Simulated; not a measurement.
{"material": "Immm Ti₃B₄(001) on I4₁md NbAs(001)", "family": "joints between two conductors", "design": {"substrate": "NbAs", "film": "Ti3B4", "fit": 1}, "method": "One abrupt interface between two stoichiometric slabs in vacuum, at 0 K, with the film strained to the substrate. Indices are on the axes of each space group's standard setting. Each crystal was relaxed beforehand in r²SCAN+rVV10 in VASP. The learned potential PET-MAD ranked its faces and endings, and with D3 chose the arrangement, and but for magnetic metals and some other magnets set the film's thinning and inner displacements and each slab's far face, which DFT holds as they are. On earlier builds of our DFT code (PAW, 480 eV, dipole correction), r²SCAN+rVV10 first relaxed up to 6 Å on each side of the interface, and the same atoms of each slab alone, for up to three pairs of endings. The reported pair is the one that then had the highest work of separation less the cost of its two cuts, which is the potential's less what the bare slabs gain in DFT. The (001) of NbAs is cut with its metal outermost. Wherever its bare slab's outer plane isn't yet wholly of As, the method starts that slab again with its outer bilayer slid and turned over, so that each Nb lies over an atom of As in the next bilayer, and each As over one of Nb. The film is then joined to the substrate again. PET-MAD, with D3, tries 48 placings of the two relaxed slabs as rigid bodies, and r²SCAN+rVV10 relaxes the best. That cell ends 0.77 J/m² below the first, so it's reported, and its positions from the learned potential are that placing's. In the reported joined cell, NbAs's outer plane is wholly of As. The other bare slab is the search's own, and may not be its lowest.", "check_against_measurements": {"summary": "The works were compared with published values for 30 pairs. The 6 pairs of solid elements, whose values rest on estimated surface energies, were 0.27 J/m² off (root mean square), but the 24 of a metal on a carbide, nitride or boride, mostly measured as liquid drops and then raised by 28% (the median by which the solid metals' calculated surface energies exceed their liquids' measured surface tensions), were 1.3 J/m² too high on average, and their differences hardly beat predicting none (1.15 against 1.26 J/m²). The work functions of 41 faces, nearly all of elements, were 0.31 eV off, and 0.11 eV too low on average. Works between other compounds, and the distance, are unchecked. About a fifth of the library was added after this comparison: most of its magnets, ordered alloys and semimetals, every crystal of over 24 atoms, and those with Pr, Nd or a noble gas.", "properties": {"work of separation": {"bar": "missed, with an error in a change of 1.18 J/m², against a bar of 0.45 and 1.44 for predicting no change", "least_change_taken_as_resolved": "1.45 J/m²"}, "contact potential": {"bar": "missed, with an error in a change of 0.41 eV, against a bar of 0.30 and 0.82 for predicting no change", "least_change_taken_as_resolved": "0.45 eV"}}}, "warnings": ["Nothing tests how far the two crystals would react in time, or whether this interface could be grown. Other faces, endings or oxygen contents can give very different values."], "caution": "Some of these results are doubtful; see the notes after them.", "substrate": {"formula": "NbAs", "space_group": "I4_1md", "lattice_lengths_A": [3.454, 3.454, 11.718], "face": "(001)", "cells_in_the_ending": 1, "outer_planes_before_relaxing": "Nb, As at 1.0 Å, Nb at 2.9 Å", "on_the_relaxed_bare_face": "each element's outermost atom lies at a depth of 0.0 Å for As and 1.0 Å for Nb", "bare_work_function_eV": 4.47}, "film": {"formula": "Ti3B4", "space_group": "Immm", "lattice_lengths_A": [3.033, 3.254, 13.715], "face": "(001)", "cells_in_the_ending": 1, "outer_planes_before_relaxing": "Ti, B at 0.7 Å, B at 1.7 Å, Ti at 2.5 Å", "on_the_relaxed_bare_face": "each element's outermost atom lies at a depth of 0.0 Å for Ti and 0.7 Å for B", "note": "The lattice lengths are the unstrained crystal's, and the bare levels the strained film's.", "bare_work_function_eV": 3.83}, "fit": "11 cells of Ti₃B₄(001) on 9 of NbAs(001), with [1-30] along [010], in 107.3 Å² and 226 atoms; the film is strained by +1.4% and −2.5% in the plane and +0.0% along its normal", "values": {"work_of_separation_J_per_m2": 2.38, "shortest_distance_across_A": 2.47, "contact_potential_eV": -0.63}, "standard_errors": {}, "definitions": {"work_of_separation_J_per_m2": "The energy to part the interface into two relaxed slabs, with the film still strained.", "shortest_distance_across_A": "The shortest distance between an atom of the substrate and one of the film.", "contact_potential_eV": "The film's work function less the substrate's, on the bare faces that join."}, "search": ["the learned potential PET-MAD, with D3's dispersion, relaxed 32 placings, and has a work of separation of 4.25 J/m² for the first joined cell, against its own bare slabs", "NbAs ends, before relaxing and in one cell of its face, in Nb, As at 1.0 Å, Nb at 2.9 Å", "Ti₃B₄ ends, before relaxing and in one cell of its face, in Ti, B at 0.7 Å, B at 1.7 Å, Ti at 2.5 Å"], "other_endings": [], "bonding": "shortest distance across 2.47 Å (Ti–As, the film's atom first); contacts within 1.17 times their covalent radii and 0.7 Å of both atoms' shortest: Ti–As 15.8 per nm² at 2.47–3.04 Å, Ti–Nb 3.7 per nm² at 3.11–3.27 Å", "structure": {"cell_A": [[-10.361, 0.0, 0.0], [-3.454, -10.361, 0.0], [0.0, 0.0, 38.4]], "symbols": "As Nb As Nb As Nb As Nb As Nb As Nb As Nb As Nb As Nb As Nb As Nb As Nb As Nb As Nb As Nb As Nb As Nb As Nb As Nb As Nb As Nb As Nb As Nb As Nb As Nb As Nb As Nb As Nb As Nb As Nb As Nb As Nb As Nb As Nb As Nb As Nb Ti B B Ti B B Ti Ti B B Ti B B Ti Ti B B Ti B B Ti Ti B B Ti B B Ti Ti B B Ti B B Ti Ti B B Ti B B Ti Ti B B Ti B B Ti Ti B B Ti B B Ti Ti B B Ti B B Ti Ti B B Ti B B Ti Ti B B Ti B B Ti Ti B B Ti B B Ti Ti B B Ti B B Ti Ti B B Ti B B Ti Ti B B Ti B B Ti Ti B B Ti B B Ti Ti B B Ti B B Ti Ti B B Ti B B Ti Ti B B Ti B B Ti Ti B B Ti B B Ti Ti B B Ti B B Ti Ti B B Ti B B Ti", "substrate_atoms": 72, "positions_from_the_learned_potential_A": [[-8.64, -5.19, 7.4], [-10.36, -6.91, 8.32], [-10.36, -5.19, 10.32], [-8.63, -6.91, 11.3], [-10.36, -6.91, 13.23], [-8.63, -5.19, 14.19], [-12.09, -8.64, 16.96], [-10.36, -0.0, 15.96], [-8.64, -1.73, 7.4], [-10.36, -3.46, 8.32], [-10.36, -1.73, 10.32], [-8.63, -3.46, 11.3], [-10.36, -3.46, 13.23], [-8.63, -1.73, 14.19], [-8.63, -8.64, 16.96], [-3.45, -6.91, 15.96], [-5.18, -5.19, 7.4], [-6.91, -6.91, 8.32], [-6.91, -5.19, 10.32], [-5.18, -6.91, 11.3], [-6.91, -6.91, 13.23], [-5.18, -5.18, 14.19], [-5.18, -1.73, 16.96], [-10.36, -3.46, 15.96], [-5.18, -1.73, 7.4], [-6.91, -3.46, 8.32], [-6.91, -1.73, 10.32], [-5.18, -3.46, 11.3], [-6.91, -3.46, 13.23], [-5.18, -1.73, 14.19], [-5.18, -5.18, 16.96], [-3.45, -0.0, 15.96], [-8.64, -8.64, 7.4], [-6.91, -0.01, 8.32], [-10.36, -8.64, 10.32], [-5.18, -0.01, 11.3], [-6.91, -0.0, 13.23], [-8.63, -8.64, 14.19], [-8.63, -1.73, 16.96], [-6.91, -6.91, 15.96], [-1.73, -5.19, 7.4], [-3.45, -6.91, 8.32], [-3.45, -5.19, 10.32], [-12.09, -6.91, 11.3], [-3.45, -6.91, 13.23], [-12.09, -5.18, 14.19], [-1.73, -1.73, 16.96], [-6.91, -3.46, 15.96], [-1.73, -1.73, 7.4], [-3.45, -3.46, 8.32], [-3.45, -1.73, 10.32], [-1.73, -3.46, 11.3], [-3.45, -3.46, 13.23], [-1.73, -1.73, 14.19], [-12.09, -5.18, 16.96], [-3.45, -3.46, 15.96], [-5.18, -8.64, 7.4], [-3.45, -0.01, 8.32], [-6.91, -8.64, 10.32], [-1.73, -0.01, 11.3], [-3.45, -0.0, 13.23], [-5.18, -8.64, 14.19], [-5.18, -8.64, 16.96], [-6.91, -0.0, 15.96], [-12.09, -8.64, 7.4], [-10.36, -0.01, 8.32], [-3.45, -8.64, 10.32], [-8.63, -0.01, 11.3], [-10.36, -0.0, 13.23], [-12.09, -8.64, 14.19], [-8.63, -5.19, 16.96], [-10.36, -6.91, 15.96], [-3.75, -9.35, 31.0], [-2.65, -7.46, 30.34], [-6.26, -6.99, 29.41], [-4.22, -7.93, 28.55], [-6.26, -6.99, 27.65], [-5.79, -8.4, 26.73], [-4.69, -6.52, 26.02], [-2.65, -7.46, 24.24], [-3.75, -9.35, 23.53], [-4.22, -7.93, 22.61], [-5.32, -9.82, 21.71], [-4.22, -7.93, 20.83], [-4.69, -6.52, 19.93], [-5.79, -8.4, 19.24], [-10.97, -8.4, 31.0], [-9.87, -6.52, 30.34], [-3.12, -6.05, 29.41], [-11.44, -6.99, 28.55], [-3.13, -6.05, 27.65], [-2.65, -7.46, 26.73], [-11.91, -5.58, 26.02], [-9.87, -6.52, 24.24], [-10.97, -8.4, 23.53], [-11.44, -6.99, 22.61], [-12.54, -8.88, 21.71], [-11.44, -6.99, 20.83], [-11.92, -5.58, 19.93], [-2.65, -7.46, 19.24], [-7.83, -7.46, 31.0], [-6.73, -5.58, 30.34], [-10.34, -5.11, 29.41], [-8.3, -6.05, 28.55], [-10.35, -5.11, 27.65], [-9.87, -6.52, 26.73], [-8.78, -4.64, 26.02], [-6.73, -5.58, 24.24], [-7.83, -7.46, 23.53], [-8.3, -6.05, 22.61], [-9.4, -7.93, 21.71], [-8.3, -6.05, 20.83], [-8.78, -4.64, 19.93], [-9.87, -6.52, 19.24], [-4.69, -6.52, 31.0], [-3.59, -4.64, 30.34], [-7.2, -4.17, 29.41], [-5.16, -5.11, 28.55], [-7.21, -4.17, 27.65], [-6.73, -5.58, 26.73], [-5.64, -3.69, 26.02], [-3.6, -4.64, 24.24], [-4.69, -6.52, 23.53], [-5.16, -5.11, 22.61], [-6.26, -6.99, 21.71], [-5.16, -5.11, 20.83], [-5.64, -3.69, 19.93], [-6.73, -5.58, 19.24], [-11.91, -5.58, 31.0], [-10.82, -3.7, 30.34], [-4.06, -3.22, 29.41], [-2.02, -4.17, 28.55], [-4.07, -3.22, 27.65], [-3.6, -4.64, 26.73], [-2.5, -2.75, 26.02], [-10.82, -3.69, 24.24], [-11.92, -5.58, 23.53], [-2.03, -4.17, 22.61], [-3.12, -6.05, 21.71], [-2.03, -4.17, 20.83], [-2.5, -2.75, 19.93], [-3.6, -4.64, 19.24], [-8.78, -4.64, 31.0], [-7.68, -2.75, 30.34], [-0.93, -2.28, 29.41], [-9.25, -3.22, 28.55], [-0.93, -2.28, 27.65], [-10.82, -3.69, 26.73], [-9.72, -1.81, 26.02], [-7.68, -2.75, 24.24], [-8.78, -4.64, 23.53], [-9.25, -3.22, 22.61], [-10.35, -5.11, 21.71], [-9.25, -3.22, 20.83], [-9.72, -1.81, 19.93], [-10.82, -3.69, 19.24], [-5.64, -3.7, 31.0], [-4.54, -1.81, 30.34], [-8.15, -1.34, 29.41], [-6.11, -2.28, 28.55], [-8.15, -1.34, 27.65], [-7.68, -2.75, 26.73], [-6.58, -0.87, 26.02], [-4.54, -1.81, 24.24], [-5.64, -3.69, 23.53], [-6.11, -2.28, 22.61], [-7.21, -4.17, 21.71], [-6.11, -2.28, 20.83], [-6.58, -0.87, 19.93], [-7.68, -2.75, 19.24], [-2.5, -2.75, 31.0], [-1.4, -0.87, 30.34], [-5.01, -0.4, 29.41], [-2.97, -1.34, 28.55], [-5.01, -0.4, 27.65], [-4.54, -1.81, 26.73], [-6.89, -10.29, 26.02], [-1.4, -0.87, 24.24], [-2.5, -2.75, 23.53], [-2.97, -1.34, 22.61], [-4.07, -3.22, 21.71], [-2.97, -1.34, 20.83], [-6.89, -10.29, 19.93], [-4.54, -1.81, 19.24], [-9.72, -1.81, 31.0], [-12.07, -10.29, 30.34], [-5.32, -9.82, 29.41], [-10.19, -0.4, 28.55], [-5.32, -9.82, 27.65], [-1.4, -0.87, 26.73], [-3.75, -9.35, 26.02], [-12.07, -10.29, 24.24], [-9.72, -1.81, 23.53], [-10.19, -0.4, 22.61], [-0.93, -2.28, 21.71], [-10.19, -0.4, 20.83], [-3.75, -9.35, 19.93], [-1.4, -0.87, 19.24], [-6.58, -0.87, 31.0], [-8.93, -9.35, 30.34], [-12.54, -8.88, 29.41], [-10.5, -9.82, 28.55], [-12.54, -8.88, 27.65], [-12.07, -10.29, 26.73], [-10.97, -8.4, 26.02], [-8.93, -9.35, 24.24], [-6.58, -0.87, 23.53], [-10.5, -9.82, 22.61], [-8.15, -1.34, 21.71], [-10.5, -9.82, 20.83], [-10.97, -8.4, 19.93], [-12.07, -10.29, 19.24], [-6.89, -10.29, 31.0], [-5.79, -8.4, 30.34], [-9.4, -7.93, 29.41], [-7.36, -8.88, 28.55], [-9.4, -7.93, 27.65], [-8.93, -9.35, 26.73], [-7.83, -7.46, 26.02], [-5.79, -8.4, 24.24], [-6.89, -10.29, 23.53], [-7.36, -8.88, 22.61], [-5.01, -0.4, 21.71], [-7.36, -8.88, 20.83], [-7.83, -7.46, 19.93], [-8.93, -9.35, 19.24]], "relaxed_positions_A": [[-8.64, -5.19, 7.4], [-10.36, -6.91, 8.32], [-10.36, -5.19, 10.32], [-8.63, -6.91, 11.3], [-10.37, -6.94, 13.24], [-8.63, -5.23, 14.19], [-12.09, -8.69, 16.98], [-10.32, -0.1, 15.92], [-8.64, -1.73, 7.4], [-10.36, -3.46, 8.32], [-10.36, -1.73, 10.32], [-8.63, -3.46, 11.3], [-10.35, -3.48, 13.25], [-8.62, -1.75, 14.18], [-8.65, -8.57, 16.85], [-3.39, -6.86, 16.01], [-5.18, -5.19, 7.4], [-6.91, -6.91, 8.32], [-6.91, -5.19, 10.32], [-5.18, -6.91, 11.3], [-6.91, -6.94, 13.23], [-5.18, -5.21, 14.18], [-5.26, -1.84, 16.83], [-10.35, -3.59, 16.02], [-5.18, -1.73, 7.4], [-6.91, -3.46, 8.32], [-6.91, -1.73, 10.32], [-5.18, -3.46, 11.3], [-6.9, -3.49, 13.24], [-5.16, -1.74, 14.16], [-5.17, -5.19, 17.0], [-3.43, -0.06, 16.05], [-8.64, -8.64, 7.4], [-6.91, -0.01, 8.32], [-10.36, -8.64, 10.32], [-5.18, -0.01, 11.3], [-6.91, -0.03, 13.23], [-8.64, -8.68, 14.17], [-8.73, -1.78, 17.01], [-6.82, -6.94, 15.97], [-1.73, -5.19, 7.4], [-3.45, -6.91, 8.32], [-3.45, -5.19, 10.32], [-12.09, -6.91, 11.3], [-3.45, -6.93, 13.25], [-12.1, -5.2, 14.23], [-1.66, -1.86, 16.97], [-6.98, -3.55, 15.97], [-1.73, -1.73, 7.4], [-3.45, -3.46, 8.32], [-3.45, -1.73, 10.32], [-1.73, -3.46, 11.3], [-3.45, -3.47, 13.25], [-1.72, -1.74, 14.19], [-12.04, -5.28, 17.31], [-3.43, -3.52, 16.0], [-5.18, -8.64, 7.4], [-3.45, -0.01, 8.32], [-6.91, -8.64, 10.32], [-1.73, -0.01, 11.3], [-3.45, -0.03, 13.25], [-5.19, -8.66, 14.17], [-5.03, -8.69, 16.88], [-6.93, -0.02, 15.96], [-12.09, -8.64, 7.4], [-10.36, -0.01, 8.32], [-3.45, -8.64, 10.32], [-8.63, -0.01, 11.3], [-10.36, -0.03, 13.22], [-12.1, -8.67, 14.18], [-8.59, -5.23, 17.07], [-10.42, -6.9, 15.98], [-3.76, -9.26, 30.98], [-2.66, -7.37, 30.32], [-6.27, -6.9, 29.39], [-4.23, -7.85, 28.52], [-6.27, -6.9, 27.62], [-5.8, -8.32, 26.71], [-4.7, -6.43, 26.0], [-2.66, -7.37, 24.21], [-3.76, -9.26, 23.49], [-4.23, -7.84, 22.57], [-5.33, -9.71, 21.68], [-4.23, -7.84, 20.79], [-4.71, -6.44, 19.94], [-5.87, -8.26, 19.17], [-10.98, -8.32, 30.98], [-9.88, -6.43, 30.32], [-3.13, -5.96, 29.39], [-11.45, -6.9, 28.52], [-3.14, -5.96, 27.62], [-2.66, -7.37, 26.71], [-11.92, -5.49, 26.0], [-9.88, -6.43, 24.21], [-10.99, -8.32, 23.49], [-11.45, -6.9, 22.56], [-12.55, -8.78, 21.66], [-11.44, -6.91, 20.77], [-11.9, -5.48, 19.93], [-2.63, -7.4, 19.09], [-7.84, -7.38, 30.98], [-6.74, -5.49, 30.32], [-10.35, -5.02, 29.39], [-8.31, -5.96, 28.52], [-10.36, -5.02, 27.62], [-9.88, -6.43, 26.71], [-8.79, -4.55, 26.0], [-6.74, -5.49, 24.21], [-7.85, -7.37, 23.49], [-8.32, -5.96, 22.56], [-9.42, -7.85, 21.68], [-8.33, -5.95, 20.79], [-8.81, -4.53, 19.94], [-9.85, -6.44, 19.07], [-4.7, -6.43, 30.98], [-3.6, -4.55, 30.32], [-7.21, -4.08, 29.39], [-5.17, -5.02, 28.52], [-7.22, -4.08, 27.62], [-6.74, -5.49, 26.71], [-5.65, -3.61, 26.0], [-3.61, -4.55, 24.21], [-4.7, -6.43, 23.49], [-5.17, -5.02, 22.57], [-6.28, -6.9, 21.67], [-5.18, -5.03, 20.79], [-5.63, -3.61, 19.94], [-6.77, -5.46, 19.06], [-11.92, -5.49, 30.98], [-10.83, -3.61, 30.32], [-4.08, -3.14, 29.39], [-2.03, -4.08, 28.52], [-4.08, -3.14, 27.62], [-3.61, -4.55, 26.71], [-2.51, -2.67, 26.0], [-10.83, -3.61, 24.21], [-11.92, -5.49, 23.48], [-2.03, -4.08, 22.56], [-3.13, -5.96, 21.65], [-2.04, -4.08, 20.78], [-2.51, -2.67, 19.94], [-3.63, -4.6, 19.08], [-8.79, -4.55, 30.98], [-7.69, -2.67, 30.32], [-0.94, -2.19, 29.39], [-9.26, -3.14, 28.52], [-0.94, -2.19, 27.62], [-10.83, -3.61, 26.71], [-9.73, -1.72, 26.0], [-7.69, -2.67, 24.21], [-8.79, -4.55, 23.49], [-9.26, -3.13, 22.56], [-10.36, -5.01, 21.66], [-9.27, -3.12, 20.78], [-9.76, -1.71, 19.94], [-10.88, -3.52, 19.08], [-5.65, -3.61, 30.98], [-4.55, -1.72, 30.32], [-8.16, -1.25, 29.39], [-6.12, -2.19, 28.52], [-8.16, -1.25, 27.62], [-7.69, -2.66, 26.71], [-6.59, -0.78, 26.0], [-4.55, -1.72, 24.21], [-5.65, -3.61, 23.49], [-6.12, -2.2, 22.57], [-7.22, -4.08, 21.66], [-6.11, -2.2, 20.8], [-6.6, -0.79, 19.94], [-7.64, -2.68, 19.12], [-2.51, -2.67, 30.98], [-1.41, -0.78, 30.32], [-5.02, -0.31, 29.39], [-2.98, -1.25, 28.52], [-5.02, -0.31, 27.62], [-4.55, -1.72, 26.71], [-6.9, -10.2, 26.0], [-1.41, -0.78, 24.21], [-2.5, -2.67, 23.48], [-2.97, -1.25, 22.57], [-4.07, -3.14, 21.67], [-2.96, -1.24, 20.8], [-6.91, -10.19, 19.92], [-4.49, -1.76, 19.18], [-9.73, -1.72, 30.98], [-12.08, -10.2, 30.32], [-5.33, -9.73, 29.39], [-10.2, -0.31, 28.52], [-5.33, -9.73, 27.62], [-1.41, -0.78, 26.71], [-3.76, -9.26, 26.0], [-12.08, -10.2, 24.21], [-9.73, -1.72, 23.49], [-10.19, -0.31, 22.57], [-0.94, -2.19, 21.67], [-10.19, -0.3, 20.8], [-3.74, -9.24, 19.94], [-1.4, -0.68, 19.14], [-6.59, -0.78, 30.98], [-8.94, -9.26, 30.32], [-12.55, -8.79, 29.39], [-10.51, -9.73, 28.52], [-12.55, -8.79, 27.62], [-12.08, -10.2, 26.71], [-10.98, -8.32, 26.0], [-8.94, -9.26, 24.21], [-6.59, -0.78, 23.49], [-10.52, -9.73, 22.57], [-8.16, -1.26, 21.66], [-10.54, -9.74, 20.8], [-10.96, -8.32, 19.93], [-12.1, -10.24, 19.07], [-6.9, -10.2, 30.98], [-5.8, -8.32, 30.32], [-9.41, -7.85, 29.39], [-7.37, -8.79, 28.52], [-9.41, -7.85, 27.62], [-8.94, -9.26, 26.71], [-7.84, -7.37, 26.0], [-5.8, -8.32, 24.21], [-6.9, -10.2, 23.5], [-7.37, -8.79, 22.57], [-5.02, -0.32, 21.68], [-7.39, -8.78, 20.81], [-7.86, -7.37, 19.94], [-8.96, -9.3, 19.18]], "largest_force_eV_per_A": 0.03}, "notes_on_the_results": {"warnings": ["The joined cell has rearranged, moving an atom of Nb in NbAs by 2.1 Å, and another search could end elsewhere.", "Alone, the slab of NbAs has rearranged, moving an atom of Nb by 2.1 Å, much as in the joined cell. Its bare levels are that slab's, and the work is measured against it.", "The new slab is one more start, and not a search of the face's reconstructions, and the second joined cell is one more placing. A lower joined cell would have a higher work, and could have another line-up and dipole. The comparison with measurements had each search's own bare slabs and joined cell, so it doesn't test a work that is found this way."]}, "run_times": ["structure search with the learned potential PET-MAD and D3 (226 atoms): 244 s on 16 vCPUs (AMD EPYC).", "r²SCAN+rVV10 relaxation of a slab in our DFT code, 3 runs (72 to 226 atoms): 98 to 701 s each on 16 vCPUs (AMD EPYC, Intel Xeon).", "r²SCAN+rVV10 single point of a slab in our DFT code (226 atoms): 315 s on 60 vCPUs (Intel Xeon).", "r²SCAN+rVV10 single point of a slab in our DFT code, 2 runs (72 to 154 atoms): 56 to 115 s each on 16 vCPUs (AMD EPYC).", "r²SCAN+rVV10 single point of a slab in our DFT code, 2 runs (226 atoms): 200 to 308 s each on 32 vCPUs (AMD EPYC, Intel Xeon).", "r²SCAN+rVV10 single point of a slab in our DFT code, 2 runs (72 atoms): 109 to 169 s each on 8 vCPUs (AMD EPYC).", "r²SCAN+rVV10 single point of a slab in our DFT code (154 atoms): 28 s on 16 vCPUs (AMD EPYC).", "r²SCAN+rVV10 relaxation of a slab in our DFT code (72 atoms): 122 s on 8 vCPUs (AMD EPYC).", "search of a film's placings with the learned potential PET-MAD and D3 (226 atoms): 101 s on 16 vCPUs (AMD EPYC).", "r²SCAN+rVV10 relaxation of a slab in our DFT code (226 atoms): 648 s on 16 vCPUs (Intel Xeon)."]}